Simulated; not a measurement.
{"formula": "V2W2Mo3", "space_group": "C2/m", "property": "surface energy and work function", "of": {"face": "(0 0 1)", "termination": "half a plane of Mo, with V at 0.74 Å beneath it as cut"}, "method": {"name": "r²SCAN on a slab", "program": "dft", "known_error": "In our r²SCAN tests, work functions were 0.2 eV too low on average and up to 0.7 (37 faces of 16 crystals), and five elements' mean surface energies within 21% of measurement; compounds' are untested."}, "notes": ["The surface stress is rough: in our test on one face of a metal, it went from 0.8 to 1.9 N/m with the mesh and the thickness.", "The cut leaves half of one plane on each side, and a face that ends in a whole plane can have very different values.", "The cut breaks 24.4 V–Mo (2.68 to 3.12 Å), 9.8 Mo–Mo (2.68 to 3.13 Å), 9.8 V–V (2.70 Å), 9.8 V–W (2.68 Å), 9.8 W–Mo (2.69 Å) and 4.9 W–W (3.10 Å) bonds per nm², for the two new faces together.", "The slab is bare and stoichiometric. A learned potential (PET-OMat) chose its cut and starting positions, from which r²SCAN relaxed it. A reconstruction may have been missed, and no other thickness was tried.", "The values leave out spin–orbit coupling."], "values": {"surface_energy_J_per_m2": 3.59, "work_function_eV": 3.66, "tensile_surface_stress_averaged_over_directions_N_per_m": 2.5, "outer_atoms_move_out_from_slab_middle_A": {"Mo": -0.17}}, "structure": {"cell": {"a": 9.312, "b": 4.404, "c": 5.15, "beta": 95.69}, "sites": [["V", "4i", 0.2844, 0, 0.1439], ["W", "4i", 0.4271, 0, 0.7165], ["Mo", "2a", 0, 0, 0], ["Mo", "4i", 0.1442, 0, 0.5754]], "relaxed_in": "r²SCAN", "starting_structure": "a calculated one from the Alexandria database", "slab": {"atoms": 42, "thickness_A": 15.4, "surface_cell": {"a": 5.15, "b": 8.08, "gamma": 80.1}}}, "ground_state": {"method": "r²SCAN", "program": "dft", "energy_above_hull_meV_per_atom": 12, "magnetic_order": "none"}, "notes_on_the_results": {"notes": ["Another cut of this face gives 3.55 J/m², as the mean of its two sides."]}, "run_times": {"this_property": ["The learned potential PET-OMat, first guess at the structure, which DFT may not use (7 atoms): 7 s on 4 vCPUs (AMD EPYC).", "The learned potential PET-OMat, screening and relaxations of candidate slabs, 3 runs (at most 112 atoms): from 32 s (1 face) to 1.8 min (16 faces) on 16 vCPUs (AMD EPYC), summing to 3.0 min.", "r²SCAN relaxation in a fixed cell, 4 runs (cell with vacuum): from 33 s (35 atoms, 28 k-points, 5 steps) to 90 s (42 atoms, 35 k-points, 6 steps) on 16 vCPUs (Intel Xeon), summing to 4.3 min.", "r²SCAN single point, 8 runs: from 21 s (7 atoms, 1,980 k-points) to 2.4 min (42 atoms, 77 k-points, cell with vacuum) on 16 vCPUs (Intel Xeon), summing to 8.2 min.", "Together these used 4.1 vCPU-hours.", "These runs were for 4 cuts of its faces together."]}}